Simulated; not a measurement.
{"formula": "CaV2O6", "space_group": "C2/m", "property": "phonon spectrum", "method": {"name": "harmonic phonons by finite displacements in r²SCAN", "program": "The DFT code for the forces and phonopy 4.13 for the interpolation, with our own scripts for the force constants and sums", "known_error": "In our tests of r²SCAN on insulators without moments, the highest optical frequency at Γ, without any longitudinal shift, was typically 1.3% from the measured one (91 crystals) and the entropy at 298 K 1.2% (62), with nine in ten within about 6 and 4%, but one soft polar mode was 30% too low."}, "notes": ["The force constants are from frozen waves at 6 distinct wavevectors, on a superlattice that is at least 7 Å across.", "The LO–TO splitting is from Born charges and ε∞ found by perturbation theory with r²SCAN.", "The optical frequencies at Γ are without the shift of the longitudinal modes.", "The sums over the modes are given whether or not the crystal survives to each temperature, and leave out anharmonicity and thermal expansion.", "An instability between the calculated wavevectors could be missed, as could a weak one to a uniform strain.", "The Debye temperature is that of a Debye spectrum with the same mean frequency, and can lie far from the usual one, which rests on the sound waves.", "The dispersion's lines are in the reciprocal axes of the conventional cell, and run from Γ up to the wave that doubles the primitive cell. A point with * is interpolated, which is least sure for the lowest branches, and can make a real mode imaginary. At ζ = 0 the longitudinal modes have their shift for that direction. On a superlattice under 10 Å across, a low mode with * can be off by half or more, as one was in our test of HfVGe. Here the interpolation may well make the lowest modes too soft.", "Wavevectors q are in the reciprocal axes of the conventional cell.", "The remaining notes are on the crystal's structure and ground state.", "A crystal with this formula and space group has been made, but this one began from another, predicted structure, and needn't have the same arrangement of atoms.", "In our tests on thirteen oxides of pentavalent V, the gap in r²SCAN was from 13% narrower than the measured one to 30% wider, and more often wider."], "caution": "Some of these results are doubtful; see the notes after them.", "structure": {"cell": {"a": 9.358, "b": 3.579, "c": 7.126, "beta": 111.8}, "sites": [["Ca", "2a", 0, 0, 0], ["V", "4i", 0.1883, 0, 0.6384], ["O", "4i", 0.0308, 0, 0.6928], ["O", "4i", 0.3026, 0, 0.4349], ["O", "4i", 0.3318, 0, 0.8645]], "relaxed_in": "r²SCAN", "starting_structure": "a calculated one from the Alexandria database"}, "values": {"has_imaginary_modes": false, "highest_frequency_cm-1": 984, "optical_frequencies_at_gamma_cm-1": [137, 137, 162, 167, 186, 206, 242, 261, 280, 294, 340, 356, 359, 362, 401, 456, 468, 503, 537, 674, 789, 861, 884, 937], "highest_longitudinal_frequency_at_gamma_cm-1": 984, "frequencies_at_zone_boundary_cm-1": {"q = (1/2, 1/2, 0)": [43, 79, 145, 146, 187, 188, 191, 195, 256, 270, 276, 304, 324, 377, 389, 404, 423, 426, 461, 481, 483, 720, 737, 826, 871, 887, 910], "q = (0, 0, 1/2)": [48, 83, 88, 104, 120, 169, 181, 205, 235, 242, 246, 263, 324, 338, 348, 366, 371, 404, 456, 465, 503, 558, 673, 824, 863, 941, 961], "q = (1/2, 1/2, 1/2)": [58, 133, 136, 164, 182, 194, 197, 206, 229, 271, 278, 278, 342, 374, 389, 399, 423, 428, 458, 475, 487, 723, 747, 808, 871, 884, 916], "q = (1, 0, 1/2)": [72, 85, 106, 157, 159, 160, 172, 179, 227, 242, 243, 259, 286, 317, 356, 359, 365, 429, 451, 470, 493, 552, 675, 856, 889, 899, 975], "q = (1, 0, 0)": [79, 86, 96, 122, 123, 153, 181, 194, 233, 238, 256, 261, 304, 324, 342, 357, 375, 448, 450, 481, 498, 519, 675, 816, 864, 963, 967]}, "dispersion_cm-1": {"(ζ, 0, 0)": {"ζ = 0": [0, 0, 0, 137, 160, 162, 167, 206, 239, 242, 261, 285, 294, 353, 356, 359, 362, 405, 456, 468, 503, 538, 674, 861, 876, 937, 981], "ζ = 1/2*": [8, 51, 80, 131, 141, 157, 177, 195, 240, 243, 260, 271, 298, 317, 346, 371, 385, 421, 454, 468, 499, 528, 674, 845, 868, 943, 980], "ζ = 1": [79, 86, 96, 122, 123, 153, 181, 194, 233, 238, 256, 261, 304, 324, 342, 357, 375, 448, 450, 481, 498, 519, 675, 816, 864, 963, 967]}, "(0, ζ, 0)": {"ζ = 0": [0, 0, 0, 137, 137, 162, 168, 186, 206, 242, 280, 294, 294, 340, 356, 359, 401, 408, 468, 503, 537, 674, 789, 808, 861, 884, 937], "ζ = 1/2*": [59, 79, 127, 160, 167, 187, 193, 205, 260, 268, 280, 304, 320, 372, 397, 402, 423, 426, 465, 466, 496, 718, 749, 806, 881, 887, 909], "ζ = 1": [79, 86, 96, 122, 123, 153, 181, 194, 233, 238, 256, 261, 304, 324, 342, 357, 375, 448, 450, 481, 498, 519, 675, 816, 864, 963, 967]}, "(0, 0, ζ)": {"ζ = 0": [0, 0, 0, 137, 138, 162, 167, 197, 206, 242, 261, 294, 324, 346, 356, 359, 362, 409, 456, 468, 503, 558, 674, 827, 861, 937, 964], "ζ = 1/4*": [30, 51, 66, 120, 142, 156, 177, 193, 217, 242, 262, 279, 328, 336, 352, 362, 368, 407, 456, 466, 503, 558, 673, 826, 862, 939, 962], "ζ = 1/2": [48, 83, 88, 104, 120, 169, 181, 205, 235, 242, 246, 263, 324, 338, 348, 366, 371, 404, 456, 465, 503, 558, 673, 824, 863, 941, 961]}}, "density_of_states": {"bin_width_cm-1": 50, "percent_of_modes": [1, 5, 8, 12, 9, 9, 6, 11, 6, 10, 2, 1, 0, 2, 4, 0, 3, 6, 4, 2]}, "mean_frequency_cm-1": 399, "mean_frequency_by_element_cm-1": {"Ca": 206, "V": 366, "O": 442}, "debye_temperature_of_the_mean_frequency_K": 765, "widest_gap_cm-1": 0, "zero_point_energy_meV_per_atom": 74.1, "vibrational_free_energy_meV_per_atom": {"50 K": 74, "100 K": 72, "200 K": 64, "298 K": 48, "600 K": -34, "1000 K": -198}, "vibrational_entropy_J_per_K_mol_atoms": {"50 K": 1.3, "100 K": 4.6, "200 K": 12.1, "298 K": 18.6, "600 K": 33.0, "1000 K": 45.0}, "isochoric_heat_capacity_J_per_K_mol_atoms": {"50 K": 2.6, "100 K": 7.4, "200 K": 14.4, "298 K": 18.2, "600 K": 22.6, "1000 K": 24.0}, "isochoric_specific_heat_at_298_K_J_per_g_K": 0.687, "mean_on_site_force_constant_N_per_m": {"Ca": 125, "V": 602, "O": 246}, "rms_displacement_along_one_axis_at_298_K_Å": null, "rms_displacement_along_one_axis_at_0_K_Å": null, "rms_displacement_by_axis_at_298_K_Å": null}, "measured": ["Measured: heat capacity 166.8 J/(mol K) (single crystal, 298 K).", "Measured: heat capacity 170.75 J/(mol K), or 18.972 J/(K·mol of atoms) (298 K).", "Measured: heat capacity 170.75 J/(mol K) (298 K).", "Measured: highest zone-centre phonon 958 cm⁻¹ (powder, Raman spectroscopy).", "Measured: standard entropy 179.2 J/(mol K), or 19.91 J/(K·mol of atoms) (298 K).", "Measured: standard entropy 179.1 J/(mol K), or 19.9 J/(K·mol of atoms) (single crystal, 298 K).", "Measured: standard entropy 179.1 J/(mol K) (single crystal, 298 K)."], "ground_state": {"method": "r²SCAN", "program": "dft", "energy_above_hull_meV_per_atom": 7, "magnetic_order": "none"}, "notes_on_the_results": {"notes": ["No mode is imaginary at the wavevectors that were calculated. Between them the interpolation dips to 35i cm⁻¹ in a few modes, which is probably its own error. Calculated directly at q = (2/5, 0, 1/5), where it gave 32i, the lowest mode is 59 cm⁻¹.", "The zone's boundary is listed only where a wave doubles the cell. The softest mode there has 48% of its kinetic energy on Ca and 47% on O. Ca moves furthest.", "The spectrum has no gap wider than 6 cm⁻¹.", "The displacements are unsettled and may be far off, and the sums at 50 to 200 K are less sure than the rest, since they rest on the longest waves, which the interpolation makes too soft.", "The remaining notes are on the crystal's structure and ground state.", "The crystal lies 7 meV per atom above another structure of this formula, one from the Materials Project in space group C2/m too but 14% larger in volume."]}, "run_times": {"this_property": ["r²SCAN single point, 72 runs: from 12 s (9 atoms, 200 k-points) to 38 s (18 atoms, 84 k-points) on 4 vCPUs (AMD EPYC), summing to 33 min.", "r²SCAN single point, 19 runs: from 8 s (18 atoms, 84 k-points) to 35 s (45 atoms, 40 k-points) on 16 vCPUs (AMD EPYC), summing to 6.3 min.", "r²SCAN DFPT permittivity and Born charges with their ground state (9 atoms, 100 k-points, further k-points of its own for the field's response): 8 s on 16 vCPUs (AMD EPYC).", "phonopy, phonon spectrum and thermal properties from given force constants (9 atoms): 4 s on 4 vCPUs (Intel Xeon).", "phonopy, phonon density of states from given force constants (9 atoms): 3 s on 4 vCPUs (Intel Xeon).", "phonopy, phonon dispersion from given force constants (9 atoms): 1 s on 4 vCPUs (Intel Xeon).", "Together these used 3.9 vCPU-hours."]}}